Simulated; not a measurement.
{"formula": "Bi3SbTe6", "space_group": "R-3m", "property": "vacancy", "of": {"defect": "Bi vacancy", "charge": 0}, "method": {"name": "r²SCAN+rVV10 supercell, relaxed in a fixed cell", "program": "dft", "known_error": "In 25 pure metals the vacancy's energy was 0.3 eV from the measured one on average and up to 1.1 eV off, and five vacancies other than O's in compounds with a gap were 0.2 to 1.1 eV too low; no alloy or metallic compound was checked, and of magnetic compounds only two oxides, whose O vacancies were 0.3 and 0.9 eV too high."}, "notes": ["It is in a supercell of 60 atoms that repeats every 11.6 Å.", "In the compound the chemical potential of Bi is at most its element's, and wherever it is lower, the vacancy costs less by as much.", "This functional tends to spread holes that may really be localised, with a distortion and a deep level, and no starting structure was made to localise a single one.", "Only the neutral defect was calculated, though in a crystal with a gap a charged one may cost less.", "The values leave out spin–orbit coupling.", "The remaining notes are on the crystal's structure and ground state.", "The ground state's band edges weren't searched for again with spin–orbit coupling, so its gap with that may be too wide. The ground state's two gaps alone don't show whether spin–orbit coupling has inverted the bands.", "Without spin–orbit coupling, the gap in r²SCAN+rVV10 of a compound of Pb, Bi or Po can be far wider than the real one, as it is in PbTe and Bi₂Te₃.", "With spin–orbit coupling a gap in r²SCAN+rVV10 is usually too narrow, unless the bands are inverted, so it needn't be nearer the real one than the gap without."], "caution": "Some of these results are doubtful; see the notes after them.", "structure": {"cell": {"a": 8.737, "c": 31.327}, "sites": [["Bi", "18h", 0.1659, 0.8341, 0.7316], ["Sb", "6c", 0, 0, 0.3972], ["Te", "3a", 0, 0, 0], ["Te", "6c", 0, 0, 0.2126], ["Te", "9e", 0.5, 0, 0], ["Te", "18h", 0.162, 0.838, 0.5481]], "relaxed_in": "r²SCAN+rVV10", "starting_structure": "an ordered model of a disordered alloy, made by putting other elements into a structure from the Materials Project or the Crystallography Open Database and relaxing it with the learned potential PET-OMat"}, "values": {"formation_energy_with_its_atom_put_in_its_element_eV": 1.73, "the_same_with_no_atom_moved_eV": 2.25, "element_as": "rhombohedral Bi (space group R-3m)", "change_of_net_moment_muB": null}, "ground_state": {"method": "r²SCAN+rVV10", "program": "dft", "energy_above_hull_meV_per_atom": 0, "magnetic_order": "none"}, "notes_on_the_results": {"notes": ["Relaxing moves the nearest atoms: 6 Te by 0.01 to 0.12 Å inwards.", "It has no moment in this cell, where both spins share an odd number of electrons equally, though a lone vacancy would have at least one unpaired. The crystal's gap in r²SCAN+rVV10 is 0.56 eV, and the vacancy leaves 3.0 holes in the valence band or near it. Electrons or holes crowd the band of so small a cell, and an estimate of that, 0.75 eV, has been taken off the energy. Even so, the vacancy's energy can lie 0.5 eV from a lone one's.", "A learned potential (PET-OMat) gave DFT its first guess, and found no other low minimum by pushing the atoms around this vacancy. Four further starting structures for DFT had a new bond between two of the vacancy's anions. Those gave no clearly lower form."]}, "run_times": {"this_property": ["The learned potential PET-OMat, relaxations of a supercell with a vacancy (59 atoms, 1 defect position): 36 s on 16 vCPUs (Intel Xeon).", "r²SCAN+rVV10 relaxation in a fixed cell, 6 runs (6 k-points): from 74 s (60 atoms, 6 steps) to 2.0 min (59 atoms, 8 steps) on 16 vCPUs (AMD EPYC), summing to 9.9 min.", "r²SCAN+rVV10 single point, 12 runs (59 atoms): from 41 s (6 k-points) to 2.5 min (24 k-points) on 16 vCPUs (AMD EPYC), summing to 21 min.", "r²SCAN+rVV10 single point, 2 runs (20 atoms): 26 s (18 k-points) and 44 s (72 k-points) on 4 vCPUs (Intel Xeon).", "Together these used 8.5 vCPU-hours.", "Its runs, timed or not, include those on the perfect crystal, but not any shared ones behind its element's energy."]}}